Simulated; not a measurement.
{"formula": "KEuCu2Te4", "space_group": "P4mm", "property": "magnetic ground state among collinear orders", "method": {"name": "r²SCAN+rVV10", "program": "dft", "known_error": "On compounds whose moments are Eu's in our tests, it told rightly whether a magnet has a net moment or is an antiferromagnet in 40 of 65, gave a net moment to 25 of the 51 antiferromagnets, and gave moments to all 6 that have no magnetic order. Its competing phases and elements may have used one too. Put on one zero, their energies agreed within 0.13 meV per atom in nine of ten, but about one magnetic run in fifty ended in another state."}, "notes": ["The moments are spins alone, and a site's is that within a sphere whose radius is about 0.4 of its atom's shortest bond.", "A label such as Te1 counts that element's sites, in the structure's order.", "The values with spin–orbit coupling rest on a further run, with no atom moved and the spins started along c. All the others leave it out.", "The polarisation is averaged over about 0.1 eV.", "Eu's filled 4f levels lie too high, and can add states of one spin at the Fermi level, so the polarisation may be far too large.", "r²SCAN puts Eu's filled 4f levels too high, which narrows the gap of a compound of divalent Eu or closes it, and its volume can be 5% too small."], "caution": "Some of these results are doubtful; see the notes after them.", "structure": {"cell": {"a": 4.396, "c": 11.1}, "sites": [["K", "1a", 0, 0, 0], ["Eu", "1b", 0.5, 0.5, 0.4905], ["Cu", "2c", 0.5, 0, 0.7301], ["Te", "1a", 0, 0, 0.5857], ["Te", "1b", 0.5, 0.5, 0.859], ["Te", "2c", 0.5, 0, 0.261]], "relaxed_in": "r²SCAN+rVV10", "starting_structure": "a calculated one from the Materials Project"}, "values": {"magnetic_order": "ferromagnetic", "kind_of_order_is_decided_in_this_method": false, "net_moment_μB_per_formula_unit": 6.83, "magnetisation_T": 0.37, "site_moments_μB": {"Eu": 6.82, "Te1": -0.04}, "spin_polarisation_at_fermi_level_percent": 80, "with_spin_orbit": {"sizes_of_spin_moments_μB": {"Eu": 6.77}, "net_spin_moment_μB_per_formula_unit": 6.71}, "without_it_on_the_same_k_points": {"sizes_of_spin_moments_μB": {"Eu": 6.81}, "net_spin_moment_μB_per_formula_unit": 6.7}, "list_of_orders": [{"order": "parallel spins", "energy_meV_per_magnetic_atom": 0}, {"order": "spins opposed in none of the Eu–Eu pairs at 4.40 Å, none at 6.23 Å and all at 11.07 Å", "energy_meV_per_magnetic_atom": 0.3}, {"order": "spins opposed in half of the Eu–Eu pairs at 4.40 Å, all at 6.23 Å and all at 11.07 Å", "energy_meV_per_magnetic_atom": 4.2}, {"order": "spins opposed in half of the Eu–Eu pairs at 4.40 Å, all at 6.23 Å and none at 11.07 Å", "energy_meV_per_magnetic_atom": 4.2}]}, "ground_state": {"method": "r²SCAN+rVV10", "program": "dft", "energy_above_hull_meV_per_atom": 23}, "notes_on_the_results": {"notes": ["By their coarse meshes of k-points, the list's energies can be several meV off.", "The magnetic order is undecided, since the lowest states are too close to rank with confidence. One of them has opposed spins and no net moment, and the values are for another. The pairs that Te bridges at over 140° are Eu–Te–Eu at 6.22 Å (142°).", "This is the lowest state found from 11 collinear starts. The list's distances and energies, per Eu, are from rougher runs with fewer k-points, on the structure relaxed from parallel spins. With the two compared states relaxed and with the full k-points, the best other state lies within 0.1 meV per Eu of it. The list leaves out further states, from +11.5 up.", "r²SCAN+rVV10 can choose the wrong magnetic order in a metal."]}}